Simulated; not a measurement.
{"formula": "ZrNi2Pt", "space_group": "P4/mmm", "property": "plasma frequency and Fermi velocity", "method": {"name": "r²SCAN", "program": "The DFT code and BoltzTraP2 26.3.1", "known_error": "In our tests on 28 metals, its plasma frequencies missed the measured ones by 13% in the median and were mostly too high, most of all in the magnets Fe and FeSn, at 1.7 and 2.6 times the measured."}, "notes": ["BoltzTraP2 interpolated the bands from 322 irreducible k-points. The sums over the Fermi surface are at 300 K, without spin–orbit coupling. The plasma frequency is Drude's, unscreened. All electrons are taken to have one mean free path λ, which isn't calculated. Correlations that make electrons heavier are left out."], "structure": {"cell": {"a": 3.87, "c": 3.755}, "sites": [["Zr", "1a", 0, 0, 0], ["Ni", "2e", 0, 0.5, 0.5], ["Pt", "1c", 0.5, 0.5, 0]], "relaxed_in": "r²SCAN", "starting_structure": "a calculated one from the Alexandria database"}, "values": {"plasma_frequency_eV": 2.44, "rms_fermi_velocity_1e5_m_per_s": 2.88, "resistivity_times_mean_free_path_1e-16_ohm_m2": 42.6, "lowest_plasma_frequency_eV": 2.16, "highest_plasma_frequency_eV": 2.57, "resistivity_times_mean_free_path_along_best_axis_1e-16_ohm_m2": 35.1, "resistivity_times_mean_free_path_along_worst_axis_1e-16_ohm_m2": 74.3}, "ground_state": {"method": "r²SCAN", "program": "dft", "energy_above_hull_meV_per_atom": 30, "magnetic_order": "none"}, "notes_on_the_results": {"notes": ["The plasma frequency is 2.57 eV in the ab plane and 2.16 along c, with a root mean square of 2.44. On their own k-mesh, these sums have 0.39 states per eV and atom at the Fermi level.", "The resistivity times λ is 35.1 × 10⁻¹⁶ Ω m² in the ab plane and 74.3 along c, with a harmonic mean of 42.6.", "The remaining notes are on the crystal's structure and ground state.", "The crystal lies 30 meV per atom above another structure of this formula, one built by analogy with a form of ZrPd₂Pt, in space group Cmcm.", "Spin–orbit coupling takes the ground state's density of states at the Fermi level from 0.31 to 0.20 per eV per atom."]}, "run_times": {"this_property": ["r²SCAN single point with band energies, 3 runs (4 atoms, 768 k-points): from 13 s (bands at 135 k-points) to 18 s (bands at 320 k-points) on 4 vCPUs (Intel Xeon), summing to 47 s.", "BoltzTraP2, band interpolation and Boltzmann transport, 2 runs (4 atoms, 3 bands): 7 s (135 irreducible k-points) and 8 s (322 irreducible k-points) on 4 vCPUs (AMD EPYC).", "Together these used 4.1 vCPU-minutes."]}}